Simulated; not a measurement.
{"formula": "C10H12O4", "space_group": "P2_1", "property": "spin–orbit splittings at the band edges", "method": {"name": "r²SCAN with spin–orbit coupling", "program": "dft", "known_error": "In our tests on 11 semiconductors with no atom heavier than tellurium, r²SCAN's split-off energies were typically 5% under the measured ones (in Carrier and Wei, arXiv:cond-mat/0403409), while its gaps are usually too narrow, and its spin splittings have had only one test against measurement (Sakano et al., arXiv:1205.3005)."}, "notes": ["The bands, and so the gap, were made self-consistent with spin–orbit coupling, with no atom moved.", "Coordinates of k are in the reciprocal axes of the conventional cell.", "The remaining notes are on the crystal's structure and ground state.", "In a crystal of molecules, the gap in r²SCAN+rVV10 was typically 35 to 45% narrower than by G₀W₀ in our tests."], "structure": {"cell": {"a": 5.272, "b": 10.737, "c": 8.146, "beta": 107.55}, "sites": [["C", "2a", 0.0625, 0, 0.0656], ["C", "2a", 0.1109, 0.2167, 0.6757], ["C", "2a", 0.162, 0.2254, 0.18], ["C", "2a", 0.1803, 0.052, 0.3889], ["C", "2a", 0.1985, 0.0879, 0.214], ["C", "2a", 0.3151, 0.1141, 0.7005], ["C", "2a", 0.3413, 0.958, 0.0799], ["C", "2a", 0.3499, 0.303, 0.3223], ["C", "2a", 0.37, 0.2614, 0.5026], ["C", "2a", 0.3864, 0.1209, 0.533], ["H", "2a", -0.0221, 0.0742, 0.3904], ["H", "2a", 0.0323, 0.5486, 0.0553], ["H", "2a", 0.0465, 0.7465, 0.8324], ["H", "2a", 0.0692, 0.4292, 0.91], ["H", "2a", 0.1914, 0.2477, 0.0565], ["H", "2a", 0.202, 0.9516, 0.4078], ["H", "2a", 0.2346, 0.0251, 0.7258], ["H", "2a", 0.2957, 0.4016, 0.3061], ["H", "2a", 0.4135, 0.5875, 0.4551], ["H", "2a", 0.4845, 0.1389, 0.812], ["H", "2a", 0.4621, 0.8066, 0.4045], ["H", "2a", 0.4486, 0.7965, 0.6891], ["O", "2a", 0.056, 0.7305, 0.2515], ["O", "2a", 0.1336, 0.2963, 0.5529], ["O", "2a", 0.4473, 0.8801, 0.0175], ["O", "2a", 0.4661, 0.0427, 0.2014]], "relaxed_in": "r²SCAN+rVV10", "starting_structure": "a measured one from the Crystallography Open Database"}, "values": {"r²SCAN_gap_without_the_coupling_eV": 5.6, "r²SCAN_gap_with_the_coupling_eV": 5.6, "valence_top_at": "Γ", "conduction_bottom_at": "near k = (0.31, 0, −0.4)", "valence_spin_splitting_meV": 0, "valence_spin_splitting_coefficient_α_eV_Å": "under 0.05", "conduction_spin_splitting_meV": 1}, "ground_state": {"method": "r²SCAN+rVV10", "program": "dft", "energy_above_hull_meV_per_atom": 176, "magnetic_order": "none"}, "notes_on_the_results": {"notes": ["Without the coupling, neither edge is a threefold level that lies clear of the other bands, so no split-off energy is given.", "Spins at the valence edge: the band's two branches lie within 1 meV of each other. Near Γ they have no splitting that is linear in k, or one with a coefficient under 0.05 eV Å.", "Spins at the conduction edge: the band's two branches lie within 1 meV of each other. The edge is a valley away from the k-points at which time reversal makes them meet, so it has no linear coefficient.", "The remaining notes are on the crystal's structure and ground state.", "Its volume ends 7% smaller than in the measured structure from which it began. The calculation leaves out thermal and zero-point expansion."]}, "run_times": {"this_property": ["r²SCAN single point, 2 runs (52 atoms): 8 s (24 k-points) and 25 s (108 k-points) on 16 vCPUs (Intel Xeon).", "r²SCAN single point with band energies, 3 runs (52 atoms, 24 k-points): from 13 s (bands at 10 k-points) to 38 s (bands at 79 k-points) on 16 vCPUs (Intel Xeon), summing to 73 s.", "r²SCAN+SOC single point with band energies (52 atoms, 24 k-points, with a search for the band edges over many further k-points): 2.2 min on 16 vCPUs (Intel Xeon).", "Together these used 63 vCPU-minutes."]}}